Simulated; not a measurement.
{"formula": "SmRh3", "space_group": "P6_3/mmc", "property": "plasma frequency and Fermi velocity", "method": {"name": "r²SCAN", "program": "Our DFT code and BoltzTraP2 26.3.1", "known_error": "In our tests on 28 metals, its plasma frequencies missed the measured ones by 13% in the median and were mostly too high, most of all in the magnets Fe and FeSn, at 1.7 and 2.6 times the measured."}, "notes": ["BoltzTraP2 interpolated the bands from 14416 irreducible k-points. The sums over the Fermi surface are at 300 K, without spin–orbit coupling. The plasma frequency is Drude's, unscreened. All electrons are taken to have one mean free path λ, which isn't calculated. Correlations that make electrons heavier are left out.", "The remaining notes are on the crystal's structure and ground state.", "Sm is calculated as trivalent, with its 4f electrons held in the core, so their moment and levels are left out. Its PAW file is pslibrary's, regenerated with an added f projector that was set by agreement with VASP."], "caution": "Some of these results are doubtful; see the notes after them.", "values": {"plasma_frequency_eV": 3.71, "rms_fermi_velocity_1e5_m_per_s": 3.42, "resistivity_times_mean_free_path_1e-16_ohm_m2": 13.2, "lowest_plasma_frequency_eV": 3.27, "highest_plasma_frequency_eV": 3.92, "resistivity_times_mean_free_path_along_best_axis_1e-16_ohm_m2": 12.1, "resistivity_times_mean_free_path_along_worst_axis_1e-16_ohm_m2": 16.0}, "structure": {"cell": {"a": 5.258, "c": 17.47}, "sites": [["Sm", "2c", "1/3", "2/3", 0.25], ["Sm", "4f", "1/3", "2/3", 0.0421], ["Rh", "2a", 0, 0, 0], ["Rh", "2b", 0, 0, 0.25], ["Rh", "2d", "1/3", "2/3", 0.75], ["Rh", "12k", 0.1669, 0.3338, 0.6274]], "relaxed_in": "r²SCAN", "starting_structure": "a calculated one from the Materials Project"}, "ground_state": {"method": "r²SCAN", "program": "our DFT code", "energy_above_hull_meV_per_atom": 0, "magnetic_order_without_4f_moments": "none"}, "notes_on_the_results": {"notes": ["The plasma frequency is 3.92 eV in the ab plane and 3.27 along c, with a root mean square of 3.71. On their own k-mesh, these sums have 0.79 states per eV and atom at the Fermi level.", "The resistivity times λ is 12.1 × 10⁻¹⁶ Ω m² in the ab plane and 16.0 along c, with a harmonic mean of 13.2.", "These figures aren't quite converged: between the two densest k-meshes that were used, the lowest, the middle and the highest plasma frequency differ by 0.16, 0.00 and 0.00 eV, and their root mean square by 1%."]}, "run_times": {"this_property": ["Our DFT code, r²SCAN single point with band energies, 60 runs (24 atoms, 192 k-points): from 13 s (bands at 24 k-points) to 4.8 min (bands at 320 k-points) on 16 vCPUs, summing to 71 min.", "BoltzTraP2, band interpolation and Boltzmann transport, 6 runs (24 atoms, 19 bands): from 4 s (24 irreducible k-points) to 40 s (1,872 irreducible k-points) on 4 vCPUs (Intel Xeon), summing to 73 s.", "BoltzTraP2, band interpolation and Boltzmann transport, 2 runs (24 atoms, 19 bands): 5.5 min (5,472 irreducible k-points) and 26 min (14,416 irreducible k-points) on 32 vCPUs.", "Together these used 36 vCPU-hours."]}}